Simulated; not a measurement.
{"formula": "BaCu12Si6", "space_group": "R-3m", "property": "plasma frequency and Fermi velocity", "method": {"name": "r²SCAN", "program": "The DFT code and BoltzTraP2 26.3.1", "known_error": "In our tests on 28 metals, its plasma frequencies missed the measured ones by 13% in the median and were mostly too high, most of all in the magnets Fe and FeSn, at 1.7 and 2.6 times the measured."}, "notes": ["BoltzTraP2 interpolated the bands from 1652 irreducible k-points. The sums over the Fermi surface are at 300 K, without spin–orbit coupling. The plasma frequency is Drude's, unscreened. All electrons are taken to have one mean free path λ, which isn't calculated. Correlations that make electrons heavier are left out."], "values": {"plasma_frequency_eV": 3.15, "rms_fermi_velocity_1e5_m_per_s": 4.46, "resistivity_times_mean_free_path_1e-16_ohm_m2": 24.3}, "structure": {"cell": {"a": 11.28, "c": 7.62}, "sites": [["Ba", "3a", 0, 0, 0], ["Cu", "18g", 0.3265, 0, 0.5], ["Cu", "18h", 0.0939, 0.9061, 0.3666], ["Si", "18h", 0.1338, 0.8662, 0.6893]], "relaxed_in": "r²SCAN", "starting_structure": "a calculated one from the Alexandria database"}, "ground_state": {"method": "r²SCAN", "program": "dft", "energy_above_hull_meV_per_atom": 81, "magnetic_order": "none"}, "notes_on_the_results": {"notes": ["On their own k-mesh, these sums have 0.28 states per eV and atom at the Fermi level.", "The resistivity times λ is 23.9 × 10⁻¹⁶ Ω m² in the ab plane and 25.2 along c, with a harmonic mean of 24.3."]}, "run_times": {"this_property": ["r²SCAN single point with band energies, 12 runs (19 atoms, 180 k-points): from 12 s (bands at 44 k-points) to 89 s (bands at 551 k-points) on 16 vCPUs (Intel Xeon), summing to 11 min.", "BoltzTraP2, band interpolation and Boltzmann transport, 5 runs (19 atoms, 6 bands): from 4 s (100 irreducible k-points) to 18 s (1,652 irreducible k-points) on 4 vCPUs (AMD EPYC), summing to 44 s.", "Together these used 3.0 vCPU-hours."]}}